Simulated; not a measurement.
{"formula": "SrMg2Au2In", "space_group": "P-3m1", "property": "orbital make-up of the electronic states", "method": {"name": "r²SCAN, with Löwdin's projections of the states", "program": "our DFT code", "known_error": "In our tests on 61 crystals, our DFT code and VASP agreed within 0.05 eV on a centre and 1 point on a share nine times in ten, but another choice of orbitals often changes a share by 10 to 60% of itself, and typically moves a centre by 0.1 eV, or by 0.3 for an early metal's d and 0.7 for a metal's p."}, "notes": ["Our DFT code projects the states on free atoms' orbitals, made orthogonal by Löwdin's method, and our own script averages over energy, so counts and shares are approximate.", "A shell's centre is the mean energy of the middle 80% of its filled states, over all its element's atoms, and its marks are the means around their 10% and 90% points. Its count includes its share of the bonds, so a formally empty shell has one too.", "Energies are from the Fermi level, and states are counted down to −12 eV, or −17 for In 5s and In 5p. A shell may have gaps between its marks, so its centre is a mean and needn't be a level. Weight in a distant band can pull a mark far out, and the centre too.", "Densities of states are of both spins, and are converged to about 5%, except beside narrow peaks and in dips. Those at the Fermi level are averaged over about 0.1 eV, so beside a steep edge they take in its tail.", "The rest of the states lies in shells that aren't named, such as most elements' outer s, or in no orbital, as between the atoms. Most metals' empty p shells aren't projected on, so their neighbours' counts and shares take in part of that weight.", "The empty d shell of Sr is projected on for the shares, and not for the counts.", "The d shell of Sr is wide enough to take in part of the neighbours' states, so its weight at the Fermi level can be too high.", "These states are calculated without spin–orbit coupling, which would split Au 5d and In 5p."], "structure": {"cell": {"a": 4.692, "c": 7.374}, "sites": [["Sr", "1a", 0, 0, 0], ["Mg", "2d", "1/3", "2/3", 0.3293], ["Au", "2d", "1/3", "2/3", 0.7185], ["In", "1b", 0, 0, 0.5]], "relaxed_in": "r²SCAN", "starting_structure": "a calculated one from the Alexandria database"}, "values": {"filled_shells": {"Au 5d": {"electrons_per_atom": 9.8, "centre_eV": -4.91, "lower_mark_eV": -5.5, "upper_mark_eV": -4.3}, "In 5s": {"electrons_per_atom": 1.6, "centre_eV": -5.77, "lower_mark_eV": -8.4, "upper_mark_eV": -2.1}, "In 5p": {"electrons_per_atom": 3.3, "centre_eV": -2.82, "lower_mark_eV": -6.2, "upper_mark_eV": -0.4}}, "states_at_the_fermi_level_per_eV_per_atom": 0.36, "mean_states_per_eV_per_atom_in_ranges_from_the_fermi_level": {"−1.5 to 0 eV": 0.36, "−0.3 to 0 eV": 0.35, "0 to 0.3 eV": 0.35, "0 to 1.5 eV": 0.39}, "shares_at_the_fermi_level_percent": {"In 5p": 30, "Sr 4d": 28, "Au 5d": 4, "In 5s": 2, "the rest": 35}, "states_at_the_fermi_level_per_eV_per_atom_of_its_element": {"Sr 4d": 0.62, "Au 5d": 0.048, "In 5s": 0.035, "In 5p": 0.66}}, "ground_state": {"method": "r²SCAN", "program": "our DFT code", "energy_above_hull_meV_per_atom": 69, "magnetic_order": "none"}, "notes_on_the_results": {"notes": ["Within 1.5 eV of the Fermi level the density of states, per eV and atom and averaged over about 0.1 eV, is highest (0.44) at +1.40 eV. Within 1.5 eV of the Fermi level it is lowest (0.27) at the lower end of that range."]}, "run_times": {"this_property": ["Our DFT code, r²SCAN single point with density of states, 2 runs (6 atoms, 405 k-points, 2,304-point k-mesh for the density of states): 10 to 12 s each on 16 vCPUs (AMD EPYC).", "Of these, the runs added for the analysis of the shells (methods run: r²SCAN) used 2.7 vCPU-minutes.", "Of these, the runs added for the analysis of the Fermi level (methods run: r²SCAN) used 3.2 vCPU-minutes.", "A calculation may also rest on runs that weren't added for it."]}}